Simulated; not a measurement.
{"formula": "Ta6TeSe2", "space_group": "C2/m", "property": "one free layer's structure and bands, and the energy to peel it off the crystal", "method": {"name": "r²SCAN+rVV10", "program": "dft", "known_error": "In our tests its exfoliation energies lay within the wide scatter of measurements for three crystals and 35% under the one measurement for a fourth, and of gapless layers only graphene has been compared, whose work function it put 0.3 eV too low."}, "notes": ["The layer's values leave out spin–orbit coupling.", "The shortest contact between the crystal's layers is Te–Te.", "The layer was relaxed with about 14 Å of vacuum between its images, keeping its symmetry, and wasn't tested for distortions or unstable vibrations. Its cell is converged to about 0.3% by its stress, with any steps made between relaxations in fixed cells.", "The space group and the ground state are the bulk crystal's, as are the sizes of the errors in the later notes, though their warnings about the method hold for the layer too."], "structure": {"free_layer": {"layer_group_in_its_standard_setting": "c2/m11", "cell": {"a": 4.784, "b": 7.575, "gamma": 108.41}, "columns": ["element", "x", "y", "height_Å"], "atoms": [["Ta", 0.4162, 0.8324, -2.388], ["Ta", 0.752, 0.5041, -2.367], ["Ta", 0.0842, 0.1683, -2.339], ["Ta", 0.9172, 0.8345, -0.805], ["Ta", 0.2497, 0.4993, -0.756], ["Ta", 0.5836, 0.1671, -0.735], ["Ta", 0.4164, 0.8328, 0.735], ["Ta", 0.7503, 0.5007, 0.756], ["Ta", 0.0828, 0.1655, 0.805], ["Ta", 0.9158, 0.8317, 2.339], ["Ta", 0.248, 0.4959, 2.367], ["Ta", 0.5838, 0.1676, 2.388], ["Te", 0.9182, 0.8365, -3.971], ["Te", 0.0818, 0.1635, 3.971], ["Se", 0.2492, 0.4984, -3.57], ["Se", 0.5853, 0.1706, -3.523], ["Se", 0.4147, 0.8294, 3.523], ["Se", 0.7508, 0.5016, 3.57]], "relaxed_in": "r²SCAN+rVV10"}, "bulk_crystal": {"cell": {"a": 14.404, "b": 4.783, "c": 10.486, "beta": 91.14}, "sites": [["Ta", "4i", 0.081, 0, 0.276], ["Ta", "4i", 0.084, 0, 0.576], ["Ta", "4i", 0.2487, 0, 0.428], ["Ta", "4i", 0.2526, 0, 0.7257], ["Ta", "4i", 0.4132, 0, 0.2729], ["Ta", "4i", 0.4176, 0, 0.5705], ["Te", "4i", 0.0884, 0, 0.8747], ["Se", "4i", 0.2445, 0, 0.1593], ["Se", "4i", 0.4197, 0, 0.8376]], "relaxed_in": "r²SCAN+rVV10", "starting_structure": "a calculated one from the Materials Project"}}, "values": {"exfoliation_energy_meV_per_Å2": 29.5, "exfoliation_energy_meV_per_atom": 57, "layer_band_gap_eV": 0.0, "layer_states_at_fermi_level_per_eV_per_atom": 0.62, "layer_work_function_eV": 3.77, "layer_magnetic_order": "none", "layer_thickness_between_outermost_nuclei_Å": 7.94, "layer_strain_when_freed_percent": {"least": -0.2, "greatest": 0.0}, "layer_spacing_in_the_crystal_Å": 10.48, "shortest_contact_between_layers_Å": 3.69}, "ground_state": {"method": "r²SCAN+rVV10", "program": "dft", "energy_above_hull_meV_per_atom": 7, "magnetic_order": "none"}, "run_times": {"this_property": ["r²SCAN+rVV10 single point, 11 runs (18 atoms): from 34 s (144 k-points, cell with vacuum) to 3.4 min (1,008 k-points) on 16 vCPUs, summing to 22 min.", "r²SCAN+rVV10 relaxation in a fixed cell, 4 runs (18 atoms, 144 k-points, cell with vacuum): from 50 s to 1.8 min (both of those: 5 steps) on 16 vCPUs (Intel Xeon), summing to 4.9 min.", "r²SCAN+rVV10 single point with band energies (18 atoms, 144 k-points, bands at 105 k-points, cell with vacuum): 60 s on 16 vCPUs (Intel Xeon).", "Together these used 7.4 vCPU-hours."]}}